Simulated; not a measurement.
{"formula": "Co2HfGe", "space_group": "Fm-3m", "property": "orbital make-up of the electronic states", "method": {"name": "r²SCAN, with Löwdin's projections of the states", "program": "our DFT code", "known_error": "In our tests on 61 crystals, our DFT code and VASP agreed within 0.05 eV on a centre and 1 point on a share nine times in ten, but another choice of orbitals often changes a share by 10 to 60% of itself, and typically moves a centre by 0.1 eV, or by 0.3 for an early metal's d and 0.7 for a metal's p."}, "notes": ["Our DFT code projects the states on free atoms' orbitals, made orthogonal by Löwdin's method, and our own script averages over energy, so counts and shares are approximate.", "A shell's centre is the mean energy of the middle 80% of its filled states, over all its element's atoms, and its marks are the means around their 10% and 90% points. Its count includes its share of the bonds, so a formally empty shell has one too.", "Energies are from the Fermi level, and states are counted down to −12 eV, or −17 for Hf 5d, Ge 4s and Ge 4p. A shell may have gaps between its marks, so its centre is a mean and needn't be a level. Weight in a distant band can pull a mark far out, and the centre too.", "Densities of states are of both spins, and are converged to about 5%, except beside narrow peaks and in dips. Those at the Fermi level are averaged over about 0.1 eV, so beside a steep edge they take in its tail.", "The rest of the states lies in shells that aren't named, such as most elements' outer s, or in no orbital, as between the atoms. Most metals' empty p shells aren't projected on, so their neighbours' counts and shares take in part of that weight.", "These states are calculated without spin–orbit coupling, which would split Hf 5d.", "The remaining notes are on the crystal's structure and ground state.", "r²SCAN puts the magnetic metals Cr, Fe and Co too low in energy beside many of their compounds, so one that has been made can seem unstable, most of all where that element is among its competing phases.", "r²SCAN can give a metal moments that are too large, or that the real one lacks, and can choose the wrong order."], "values": {"filled_shells": {"Co 3d": {"electrons_per_atom": 7.9, "centre_eV": -2.17, "lower_mark_eV": -4.0, "upper_mark_eV": -1.0}, "Hf 5d": {"electrons_per_atom": 3.3, "centre_eV": -3.16, "lower_mark_eV": -7.1, "upper_mark_eV": -1.1}, "Ge 4s": {"electrons_per_atom": 1.3, "centre_eV": -10.03, "lower_mark_eV": -11.1, "upper_mark_eV": -6.2}, "Ge 4p": {"electrons_per_atom": 3.2, "centre_eV": -4.33, "lower_mark_eV": -6.3, "upper_mark_eV": -1.4}}, "states_at_the_fermi_level_per_eV_per_atom": 0.17, "mean_states_per_eV_per_atom_in_ranges_from_the_fermi_level": {"−1.5 to 0 eV": 0.97, "−0.3 to 0 eV": 0.23, "0 to 0.3 eV": 0.13, "0 to 1.5 eV": 0.43}, "shares_at_the_fermi_level_percent": {"Co 3d": 42, "Hf 5d": 35, "Ge 4p": 13, "Ge 4s": 1, "the rest": 9}, "states_at_the_fermi_level_per_eV_per_atom_of_its_element": {"Co 3d": 0.14, "Hf 5d": 0.24, "Ge 4s": 0.007, "Ge 4p": 0.091}}, "structure": {"cell": {"a": 5.997}, "sites": [["Co", "8c", 0.25, 0.25, 0.25], ["Hf", "4a", 0, 0, 0], ["Ge", "4b", 0.5, 0.5, 0.5]], "relaxed_in": "r²SCAN", "starting_structure": "a calculated one from the Alexandria database"}, "ground_state": {"method": "r²SCAN", "program": "our DFT code", "energy_above_hull_meV_per_atom": 40, "magnetic_order": "ferromagnetic"}, "notes_on_the_results": {"notes": ["Within 1.5 eV of the Fermi level the density of states, per eV and atom and averaged over about 0.1 eV, is highest (2.10) at −1.20 eV. It stays above half of that from −1.43 to −0.78 eV. Within 1.5 eV of the Fermi level it is lowest (0.096) at +0.55 eV."]}, "run_times": {"this_property": ["Our DFT code, r²SCAN single point with density of states (4 atoms, 10×10×10 k-mesh, 19×19×19 k-mesh for the density of states, spin-polarised): 27 s on 4 vCPUs (AMD EPYC)."]}}